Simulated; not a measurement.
{"formula": "ScCrRu2C", "space_group": "P4/mmm", "property": "magnetic ground state among collinear orders", "method": {"name": "r²SCAN", "program": "dft", "known_error": "On metals of V to Ni other than oxides and halides in our tests, it told rightly whether a magnet has a net moment or is an antiferromagnet in 82 of 96, made strong magnets' net moments 14% too large on average, and gave moments to 13 of 22 that have no magnetic order. Its competing phases and elements may have used any of our builds. Put on one zero, their energies agreed within 0.13 meV per atom in nine of ten, but about one magnetic run in fifty ended in another state."}, "notes": ["The moments are spins alone, and a site's is that within a sphere whose radius is about 0.4 of its atom's shortest bond.", "r²SCAN puts the magnetic metals Cr, Fe and Co too low in energy beside many of their compounds, so one that has been made can seem unstable, most of all where that element is among its competing phases.", "Plain r²SCAN's moments in the antiferromagnetic metals that we tested were about right where the measured ones are large, but 1 to 2 μB too high where those are about 2 μB or less. Plain r²SCAN also gives moments, small or large, to many metals that have no magnetic order."], "caution": "Some of these results are doubtful; see the notes after them.", "structure": {"cell": {"a": 4.107, "c": 3.957}, "sites": [["Sc", "1a", 0, 0, 0], ["Cr", "1c", 0.5, 0.5, 0], ["Ru", "2e", 0, 0.5, 0.5], ["C", "1d", 0.5, 0.5, 0.5]], "relaxed_in": "r²SCAN", "starting_structure": "a calculated one from the Alexandria database"}, "values": {"magnetic_order": "antiferromagnetic", "kind_of_order_is_decided_in_this_method": true, "net_moment_μB_per_formula_unit": 0.0, "site_moments_μB": {"Cr": [2.32, -2.32]}, "list_of_orders": [{"order": "the ground state's order (spins opposed in all of the Cr–Cr pairs at 3.91 Å and all at 4.12 Å)", "energy_meV_per_magnetic_atom": -85}, {"order": "parallel spins", "energy_meV_per_magnetic_atom": 0}, {"order": "spins opposed in all of the Cr–Cr pairs at 3.91 Å and half at 4.12 Å", "energy_meV_per_magnetic_atom": 95}, {"order": "spins opposed in none of the Cr–Cr pairs at 3.91 Å and half at 4.12 Å", "energy_meV_per_magnetic_atom": 109}]}, "ground_state": {"method": "r²SCAN", "program": "dft", "energy_above_hull_meV_per_atom": 26}, "notes_on_the_results": {"notes": ["By their coarse meshes of k-points, the list's energies can be several meV off.", "Spins are opposed in all of the Cr–Cr pairs at 3.96 Å and in all at 4.11 Å. The spins form alternating (111) layers, 2.3 Å apart.", "This is the lowest state found from seven collinear starts. The list's distances and energies, per Cr, are from rougher runs with fewer k-points, on the structure relaxed from parallel spins. With the two compared states relaxed and with the full k-points, this state lies 95 meV per Cr below parallel spins. The list leaves out further states, from +236 up."]}}